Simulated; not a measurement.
{"formula": "Bi2(SeO3)3", "space_group": "P2_1/c", "property": "dielectric response", "method": {"name": "r²SCAN perturbation theory, at 0 K", "program": "dft", "known_error": "In our tests of r²SCAN on salts of Pb or Bi, without spin–orbit coupling, the static permittivity was typically 17% from the measured one and up to 68% (12 crystals), and no electronic permittivity under 10 was compared with a measurement."}, "notes": ["The indices and the reflectance, at normal incidence, hold well below the gap and above the vibrations, and the polarisability is by Clausius and Mossotti's relation. A single permittivity is a mean over directions, and the single index and the reflectance follow from the mean electronic permittivity. The principal indices are listed lowest first, and the birefringence is their spread.", "Tensors have x along a and y in the plane of a and b, and a Born tensor is that of the atom at its site's listed position, with a row for each direction of the field. An element's sites are numbered in the structure's order.", "The listed frequencies are harmonic, at Γ and transverse, with each degenerate set given once. Stability away from Γ wasn't calculated.", "The remaining notes are on the crystal's structure and ground state.", "With spin–orbit coupling a gap in r²SCAN is usually too narrow, so it needn't be nearer the real one than the gap without."], "caution": "The crystal's structure or ground state is in some doubt; see the notes after the results.", "values": {"static_permittivity": 20.3, "electronic_permittivity": 4.18, "ionic_permittivity": 16.1, "refractive_index": 2.05, "principal_refractive_indices": [2.01, 2.06, 2.065], "birefringence": 0.055, "reflectance_below_the_gap": 0.118, "electronic_polarisability_Å3_per_formula_unit": 26.9, "static_permittivity_tensor": [[26.0, 0, -0.9], [0, 19.8, 0], [-0.9, 0, 15.2]], "electronic_permittivity_tensor": [[4.24, 0, 0.02], [0, 4.27, 0], [0.02, 0, 4.04]], "born_charges_e": [{"site": "Bi1", "mean": 4.83, "tensor": [[5.34, -0.33, -0.38], [0.14, 4.62, 0.81], [0.53, 0.14, 4.53]]}, {"site": "Bi2", "mean": 4.92, "tensor": [[5.09, -0.2, -0.12], [0.11, 5.12, 0.05], [-0.26, 0.64, 4.55]]}, {"site": "Se1", "mean": 2.8, "tensor": [[3.39, -1.01, 0.93], [-0.89, 2.29, 0.33], [-0.17, 0.38, 2.71]]}, {"site": "Se2", "mean": 2.88, "tensor": [[1.76, -0.15, 0.08], [-0.79, 3.08, -0.14], [-0.27, 0.01, 3.81]]}, {"site": "Se3", "mean": 2.86, "tensor": [[3.21, -0.05, 0.16], [0.09, 3.59, 0.76], [0.2, -0.03, 1.78]]}, {"site": "O1", "mean": -2.09, "tensor": [[-1.98, 0.08, 0.07], [-0.12, -1.78, 1.59], [0.05, 1.12, -2.51]]}, {"site": "O2", "mean": -1.84, "tensor": [[-3.13, 0.29, 0.21], [0.08, -0.87, 0.24], [-0.25, 0.65, -1.52]]}, {"site": "O3", "mean": -1.97, "tensor": [[-2.96, -1.58, -0.81], [-0.51, -1.76, -0.82], [-0.03, -0.59, -1.2]]}, {"site": "O4", "mean": -2.03, "tensor": [[-1.05, 0.24, -0.39], [0.52, -2.48, 0.95], [-1.02, 0.8, -2.55]]}, {"site": "O5", "mean": -2.0, "tensor": [[-1.26, 0.11, 0.43], [0.58, -2.42, -0.75], [1.34, -0.58, -2.33]]}, {"site": "O6", "mean": -2.17, "tensor": [[-3.24, 0.46, -0.32], [0.3, -1.74, 1.15], [0.33, 0.5, -1.51]]}, {"site": "O7", "mean": -2.21, "tensor": [[-1.06, -0.09, -0.22], [0.45, -3.06, 0.27], [-0.21, 0.12, -2.51]]}, {"site": "O8", "mean": -1.94, "tensor": [[-0.96, 0.03, -0.06], [0.01, -2.96, -1.45], [-0.07, -0.7, -1.9]]}, {"site": "O9", "mean": -2.05, "tensor": [[-3.17, 0.19, 0.43], [-0.02, -1.63, 0.91], [-0.19, 0.31, -1.35]]}], "infrared_active_frequencies_cm-1": [47, 51, 55, 56, 61, 62, 66, 67, 73, 84, 95, 99, 101, 105, 106, 110, 112, 114, 119, 124, 125, 131, 134, 142, 143, 146, 149, 160, 165, 165, 169, 171, 180, 193, 199, 208, 210, 227, 244, 247, 253, 266, 267, 273, 284, 326, 330, 336, 336, 357, 359, 390, 396, 418, 422, 425, 427, 437, 444, 457, 473, 483, 485, 641, 654, 673, 676, 677, 691, 704, 717, 730, 733, 750, 765, 784, 786, 800, 804, 804, 815], "permittivity_that_each_adds": [0.0, 1.06, 0.06, 0.13, 0.06, 0.03, 0.12, 0.0, 0.08, 1.28, 1.74, 1.14, 0.08, 0.83, 1.24, 0.02, 0.37, 0.46, 1.44, 0.16, 0.17, 0.06, 0.42, 1.06, 0.03, 0.01, 0.28, 0.0, 0.02, 0.36, 0.25, 0.34, 0.02, 0.01, 0.0, 0.1, 0.11, 0.28, 0.09, 0.0, 0.01, 0.0, 0.02, 0.06, 0.06, 0.1, 0.02, 0.05, 0.13, 0.0, 0.08, 0.16, 0.06, 0.03, 0.0, 0.01, 0.0, 0.08, 0.1, 0.0, 0.14, 0.14, 0.05, 0.1, 0.06, 0.22, 0.16, 0.07, 0.0, 0.09, 0.1, 0.03, 0.0, 0.01, 0.02, 0.0, 0.01, 0.01, 0.0, 0.01, 0.01], "other_optical_frequencies_cm-1": [24, 35, 36, 41, 44, 50, 58, 64, 65, 68, 73, 75, 86, 92, 98, 101, 102, 106, 113, 114, 120, 124, 127, 131, 132, 135, 145, 145, 153, 153, 162, 163, 167, 173, 180, 182, 183, 191, 192, 210, 230, 233, 247, 255, 268, 270, 279, 283, 335, 337, 345, 345, 353, 354, 391, 402, 417, 418, 425, 426, 438, 446, 459, 486, 491, 505, 654, 655, 673, 675, 681, 687, 697, 702, 721, 727, 746, 770, 787, 789, 802, 802, 821, 821], "highest_polar_longitudinal_frequency_cm-1": 822}, "structure": {"cell": {"a": 13.543, "b": 4.735, "c": 15.402, "beta": 117.67}, "sites": [["Bi", "4e", 0.1534, 0.1377, 0.3439], ["Bi", "4e", 0.3313, 0.1332, 0.6887], ["Se", "4e", 0.0682, 0.7165, 0.1234], ["Se", "4e", 0.3293, 0.6224, 0.5185], ["Se", "4e", 0.4286, 0.5934, 0.8673], ["O", "4e", 0.0452, 0.6505, 0.7181], ["O", "4e", 0.057, 0.0506, 0.4326], ["O", "4e", 0.1567, 0.0551, 0.6827], ["O", "4e", 0.2131, 0.7039, 0.4109], ["O", "4e", 0.288, 0.6789, 0.6061], ["O", "4e", 0.2976, 0.0359, 0.293], ["O", "4e", 0.3179, 0.2377, 0.0102], ["O", "4e", 0.4127, 0.5573, 0.3395], ["O", "4e", 0.4892, 0.0337, 0.3003]], "relaxed_in": "r²SCAN", "starting_structure": "a measured one from the Crystallography Open Database"}, "ground_state": {"method": "r²SCAN", "program": "dft", "energy_above_hull_meV_per_atom": 0, "magnetic_order": "none"}, "notes_on_the_results": {"notes": ["Of the 16.1 that the ions add to the mean permittivity, 1.74 comes from the vibration at 95 cm⁻¹ (kinetic energy 42% Se, 33% O and 25% Bi) and 1.44 from that at 119 cm⁻¹ (36% Se, 33% Bi and 31% O). The lowest vibration that adds 0.1 or more is at 51 cm⁻¹ (54% Bi, 31% Se and 15% O), and adds 1.06. The polar vibrations' mean frequency, weighted by what each adds and taken over inverse squares, is 102 cm⁻¹.", "The lowest optical vibration's kinetic energy is 65% Bi, 21% Se and 13% O, and the highest one's 89% O and 11% Se.", "The structure's symmetry forbids piezoelectricity.", "The remaining notes are on the crystal's structure and ground state.", "The ground state's band edges weren't searched for again with spin–orbit coupling, so its gap with that may be too wide.", "Without spin–orbit coupling, a wide gap in r²SCAN of an oxide of Bi is typically within about 10% of the measured edge of absorption."]}, "run_times": {"this_property": ["r²SCAN DFPT Γ-point phonons, permittivity and Born charges with their ground state (56 atoms, 15 k-points, further k-points of its own for the field's response): 7.0 min on 16 vCPUs (AMD EPYC)."]}}